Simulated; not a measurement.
{"formula": "RuRh2Pt", "space_group": "C2/m", "property": "band gap", "method": {"name": "HSE06, without phonons or spin–orbit coupling", "program": "dft", "known_error": "In our tests HSE06 closed several narrow gaps, of up to 0.3 eV, and an optical one of 0.75 eV. A zero can also be false where the real crystal has a lower symmetry."}, "values": {"band_gap_eV": 0.0, "band_gap_with_spin_orbit_eV": null}, "structure": {"cell": {"a": 8.994, "b": 2.697, "c": 4.698, "beta": 99.85}, "sites": [["Ru", "2a", 0, 0, 0], ["Rh", "4i", 0.2537, 0, 0.7582], ["Pt", "2d", 0, 0.5, 0.5]], "relaxed_in": "r²SCAN", "starting_structure": "a calculated one from the Alexandria database"}, "ground_state": {"method": "r²SCAN", "program": "dft", "energy_above_hull_meV_per_atom": 32, "band_gap_eV": 0.0, "band_gap_with_spin_orbit_eV": 0.0, "magnetic_order": "none"}, "notes_on_the_results": {"notes": ["HSE06 with spin–orbit coupling wasn't run, since so plain a metal would have no gap with it either.", "The remaining notes are on the crystal's structure and ground state.", "The crystal lies 32 meV per atom above another structure of this formula, one from our own calculations in space group P4/mmm."]}, "run_times": {"this_property": ["HSE06 single point with band energies (4 atoms, 270 k-points, bands at 14 k-points): 9 s on 16 vCPUs (Intel Xeon)."]}}